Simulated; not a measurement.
{"formula": "Y6PtTe2", "space_group": "P-62m", "property": "magnetic ground state among collinear orders", "method": {"name": "r²SCAN+rVV10", "program": "dft", "known_error": "On metals with no moment on V to Ni or in an f shell in our tests, it told rightly whether a magnet has a net moment or is an antiferromagnet in 4 of 7, gave moments to 7 of 18 that have no magnetic order, and made weak magnets' moments several times too large. Its competing phases and elements may have used any of our builds. Put on one zero, their energies agreed within 0.13 meV per atom in nine of ten, but about one magnetic run in fifty ended in another state."}, "notes": ["The moments are spins alone, and a site's is that within a sphere whose radius is about 0.4 of its atom's shortest bond.", "A label such as Y1 counts that element's sites, in the structure's order.", "The values with spin–orbit coupling rest on a further run, with no atom moved and the spins started along c. All the others leave it out."], "caution": "Some of these results are doubtful; see the notes after them.", "values": {"magnetic_order": "ferromagnetic", "kind_of_order_is_decided_in_this_method": false, "net_moment_μB_per_formula_unit": 2.04, "magnetisation_T": 0.098, "site_moments_μB": {"Y1": 0.15, "Y2": 0.11, "Pt": 0.05}, "spin_polarisation_at_fermi_level_percent": -12, "with_spin_orbit": {"net_spin_moment_μB_per_formula_unit": 1.17}, "without_it_on_the_same_k_points": {"net_spin_moment_μB_per_formula_unit": 1.38}, "list_of_orders": [{"order": "parallel spins (0.1 μB on Y)", "energy_meV_per_magnetic_atom": 0}, {"order": "no moments", "energy_meV_per_magnetic_atom": 5.3}]}, "structure": {"cell": {"a": 8.37, "c": 3.993}, "sites": [["Y", "3f", 0.3999, 0, 0], ["Y", "3g", 0.7563, 0, 0.5], ["Pt", "1a", 0, 0, 0], ["Te", "2d", "1/3", "2/3", 0.5]], "relaxed_in": "r²SCAN+rVV10", "starting_structure": "a calculated one from the Alexandria database"}, "ground_state": {"method": "r²SCAN+rVV10", "program": "dft", "energy_above_hull_meV_per_atom": 30}, "notes_on_the_results": {"notes": ["By their coarse meshes of k-points, the list's energies can be several meV off.", "The polarisation is averaged over about 0.1 eV, and is negative since it favours the minority spin.", "Another structure of this formula, one built by analogy with a form of Y₆PdTe₂, in space group Pnma, lies 30 meV per atom below the crystal.", "The magnetic order is undecided, since a rougher run with opposed spins, which are slight within the atomic spheres, ended near or below parallel spins and wasn't followed up. The values are for the lowest of the other states. The pairs that Te bridges at over 140° are Y–Te–Y at 6.12 Å (142°). DFT often gives a metal weak moments that the real one lacks, so this one's may not be real.", "No state is clearly lower than this one, of those found from ten collinear starts. The list's distances and energies, per Y, are from rougher runs with fewer k-points, on the structure relaxed from parallel spins. With the full k-points, and relaxed only where that promised a gain, the best other state lies 5.3 meV per Y higher. One rougher run, whose opposed spins are slight within the atomic spheres, ended 0.5 meV per Y above parallel spins, and isn't counted among the other states. So parallel spins may lead by less or not at all.", "Its states at the Fermi level have no value with spin–orbit coupling, since the ground state and the further runs with it and without it don't all have the same net moment, which may or may not be the coupling's doing."]}}